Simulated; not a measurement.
{"formula": "AlCr3O6", "space_group": "P-3m1", "property": "orbital make-up of the electronic states", "method": {"name": "r²SCAN+U (U = 1 eV on Cr), with Löwdin's projections of the states", "program": "our DFT code", "known_error": "In our tests on eleven compounds of Cr to Ni, VASP's U, which acts on other orbitals than our DFT code's, gave the d states 1 to 9 points more of the valence edge, in one made the lowest empty state another band's, and moved the d states' centre up by up to 0.4 eV and the anion's p down by up to 0.6 in the five where those were compared, while another choice of orbitals often changes a share by 10 to 60% of itself."}, "notes": ["Our DFT code projects the states on free atoms' orbitals, made orthogonal by Löwdin's method, and our own script averages over energy, so counts and shares are approximate.", "A shell's centre is the mean energy of the middle 80% of its filled states, over all its element's atoms, and its marks are the means around their 10% and 90% points. Its count includes its share of the bonds, so a formally empty shell has one too.", "What a shell has below the lowest energy that is counted, as in the 2s bands of N, O and F, is left out, so its count can be short.", "Energies are from the valence-band top, and states are counted down to −12 eV. A shell may have gaps between its marks, so its centre is a mean and needn't be a level. Weight in a distant band can pull a mark far out, and the centre too.", "The U lowers the filled states of the shell that it acts on and raises the empty ones, so these figures depend on its size.", "The shares of the highest filled and the lowest empty state are means over any states that are degenerate with them. Those within 0.3 eV can differ, since a flatter band nearby can outweigh that state.", "The rest of the states lies in shells that aren't named, such as most elements' outer s, or in no orbital, as between the atoms. Most metals' empty p shells aren't projected on, so their neighbours' counts and shares take in part of that weight.", "The remaining notes are on the crystal's structure and ground state.", "In our tests on oxides, the gap in r²SCAN with a U missed measured ones by 0.5 eV on average, and was about as often too wide as too narrow.", "r²SCAN+U can choose the wrong magnetic order, or give one to a crystal that really has none."], "caution": "The crystal's structure or ground state is in some doubt; see the notes after the results.", "structure": {"cell": {"a": 5.805, "c": 14.157}, "sites": [["Al", "2c", 0, 0, 0.3726], ["Al", "2d", "1/3", "2/3", 0.046], ["Cr", "1a", 0, 0, 0], ["Cr", "2d", "1/3", "2/3", 0.6702], ["Cr", "3f", 0.5, 0, 0.5], ["Cr", "6i", 0.1701, 0.8299, 0.8324], ["O", "2c", 0, 0, 0.2441], ["O", "2d", "1/3", "2/3", 0.4355], ["O", "2d", "1/3", "2/3", 0.9184], ["O", "6i", 0.162, 0.838, 0.0817], ["O", "6i", 0.1686, 0.8314, 0.5839], ["O", "6i", 0.4816, 0.5184, 0.7581]], "relaxed_in": "r²SCAN+U (U = 1 eV on Cr)", "starting_structure": "a calculated one from the Materials Project"}, "values": {"filled_shells": {"Al 3p": {"electrons_per_atom": 0.6, "centre_eV": -6.4, "lower_mark_eV": -7.8, "upper_mark_eV": -3.2}, "Cr 3d": {"electrons_per_atom": 4.1, "centre_eV": -3.36, "lower_mark_eV": -6.7, "upper_mark_eV": -1.2}, "O 2p": {"electrons_per_atom": 5.0, "centre_eV": -5.0, "lower_mark_eV": -7.3, "upper_mark_eV": -2.4}}, "shares_within_0.3_eV_of_the_valence_band_top_percent": {"Cr 3d": 48, "O 2p": 47, "Al 3p": 1, "the rest": 4}, "shares_within_0.3_eV_of_the_conduction_band_bottom_percent": {"Cr 3d": 69, "O 2p": 17, "Al 3p": 3, "the rest": 11}, "shares_of_the_highest_filled_state_percent": {"O 2p": 50, "Cr 3d": 46, "Al 3p": 1, "the rest": 3}, "shares_of_the_lowest_empty_state_percent": {"Cr 3d": 69, "O 2p": 14, "Al 3p": 4, "the rest": 13}}, "ground_state": {"method": "r²SCAN+U", "program": "our DFT code", "energy_above_hull_meV_per_atom": 80, "magnetic_order": "ferrimagnetic", "kind_of_order_is_decided_in_this_method": false}, "notes_on_the_results": {"notes": ["The remaining notes are on the crystal's structure and ground state.", "The magnetic order is undecided, since the lowest states are too close to rank with confidence. Its opposed Cr moments are equal, as in an antiferromagnet, and it counts as ferrimagnetic only because no symmetry relates their sites.", "In rougher runs, whose k-points may differ, another magnetic order lies only 1.2 meV per Cr above the one that is given, and has a gap in r²SCAN+U that is about 0.4 eV wider.", "In its magnetic order, a distortion shifts atoms by up to 0.02 Å, which is averaged out in the structure that is given."]}, "run_times": {"this_property": ["Our DFT code, r²SCAN+U single point with density of states (40 atoms, 75 k-points, 484-point k-mesh for the density of states, spin-polarised): 11 min on 16 vCPUs (AMD EPYC)."]}}